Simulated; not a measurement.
{"formula": "BaLa2In2S7", "space_group": "Pbam", "property": "an insulator's optical gap, which is its quasiparticle gap less the exciton's binding", "method": {"name": "G₀W₀ with the Wannier–Mott model, starting from the crystal as relaxed in r²SCAN", "program": "dft", "as_run": ["Optical gap by G₀W₀, with the Wannier–Mott model in place of the Bethe–Salpeter equation, in the DFT code, from r²SCAN's states on its structure from r²SCAN. Spin–orbit coupling, phonons and the ions' screening are left out."], "by_quantity": ["optical gap: G₀W₀ and the Wannier–Mott model, for the lowest exciton, which may be dark or indirect; with the binding by the Wannier–Mott model"], "in_general": "The lowest singlet exciton's binding energy is taken off G₀W₀'s gap from r²SCAN, which copper can make 1 eV too low. Spin–orbit coupling, phonons and the ions' screening are left out. The result missed 45 measured optical gaps above 3 eV by 0.4 eV on average, against HSE06's 0.8. It was 0.3 eV too high in d⁰ and f⁰ oxides under 5 eV, probably partly because our basis is incomplete, and averaged 0.3 too low above 5 eV. The DFT code calculates the quasiparticle levels and solves the equation. Our own scripts extrapolate both in k-points and basis, subtract the binding from the gap, and use the Wannier–Mott formula for an exciton that is too wide.", "caveats": ["No parameter was fitted to measurement, but r²SCAN is G₀W₀'s usual start here because it came nearest to measured gaps in tests, which may have included this crystal."]}, "notes": ["Optical gap by G₀W₀, with the Wannier–Mott model in place of the Bethe–Salpeter equation, in the DFT code, from r²SCAN's states on its structure from r²SCAN. Spin–orbit coupling, phonons and the ions' screening are left out."], "structure": {"cell": {"a": 11.678, "b": 12.505, "c": 4.09}, "sites": [["Ba", "2a", 0, 0, 0], ["La", "4g", 0.1195, 0.3551, 0], ["In", "4h", 0.2087, 0.6212, 0.5], ["S", "2d", 0, 0.5, 0.5], ["S", "4g", 0.1402, 0.7141, 0], ["S", "4h", 0.0861, 0.1944, 0.5], ["S", "4h", 0.2136, 0.9373, 0.5]], "relaxed_in": "r²SCAN", "starting_structure": "a calculated one from the Open Quantum Materials Database"}, "values": {"optical_gap_by_G₀W₀_and_the_Wannier–Mott_model_in_eV": "2.54 (with the binding by the Wannier–Mott model)", "energy_of_the_lowest_direct_exciton_by_G₀W₀_and_the_Wannier–Mott_model_in_eV": 2.54, "excess_of_the_least_direct_gap_over_the_band_gap_by_G₀W₀_before_the_exciton_in_eV": 0, "binding_energy_of_the_exciton_that_the_optical_gap_counts_in_eV": "0.06 (by the Wannier–Mott model)", "band_gap_by_G₀W₀_before_the_exciton_in_eV": 2.6, "is_found_to_have_a_dark_or_weak_lowest_exciton_with_no_bright_line_within_0.4_eV_(counted_as_no_if_its_brightness_isn't_calculated)": false}, "notes_on_the_results": {"notes": ["Band gap by G₀W₀: 2.60 eV, direct, at Γ.", "The bands' curvature at r²SCAN's least direct gap suggests an exciton with a radius of 19 Å, too wide for the equation's k-meshes, so the equation wasn't tried. The Wannier–Mott model stands in, with r²SCAN's masses and an electronic permittivity of 6.38 by perturbation theory. It gives a binding energy of 0.06 eV. The exciton's brightness isn't calculated.", "Optical gap: 2.54 eV, with a numerical error of about 0.06 eV.", "Spin–orbit coupling changes r²SCAN's gap by under 0.02 eV, which isn't included."], "on_the_method": {"caveats": ["The bands' curvature at r²SCAN's least direct gap suggests an exciton with a radius of 19 Å, too wide for the equation's k-meshes, so the equation wasn't tried. The Wannier–Mott model stands in, with r²SCAN's masses and an electronic permittivity of 6.38 by perturbation theory. It gives a binding energy of 0.06 eV."], "uncertainty_of_the_calculation": {"optical gap": "0.06 eV"}}}, "run_times": {"this_calculation": ["G₀W₀@r²SCAN quasiparticle energies with their ground state, 3 runs (24 atoms): from 76 s (2 k-points, 1,456 bands, 100 eV screening cutoff) to 2.1 min (2 k-points, 1,575 bands, 105 eV screening cutoff) on 4 vCPUs (Intel Xeon), summing to 5.5 min.", "G₀W₀@r²SCAN quasiparticle energies with their ground state, 2 runs (24 atoms): 84 s (12 k-points, 1,456 bands, 100 eV screening cutoff) and 95 s (2 k-points, 2,990 bands, 165 eV screening cutoff) on 16 vCPUs.", "G₀W₀@r²SCAN quasiparticle energies with their ground state (24 atoms, 2 k-points, 5,802 bands, 260 eV screening cutoff): 3.7 min on 60 vCPUs (AMD EPYC).", "r²SCAN single point with band energies (24 atoms, 20 k-points, bands at 5 k-points): 23 s on 4 vCPUs (Intel Xeon).", "r²SCAN single point with band energies (24 atoms, 84 k-points, bands at 53 k-points): 20 s on 16 vCPUs (AMD EPYC).", "r²SCAN DFPT permittivity and Born charges with their ground state (24 atoms, 40 k-points, 336-point k-mesh for the field's response in a reduced basis): 4.9 min on 16 vCPUs (AMD EPYC).", "r²SCAN+SOC single point with band energies (24 atoms, 20 k-points, with a search for the band edges over many further k-points): 43 s on 16 vCPUs (AMD EPYC).", "Together these used 6.5 vCPU-hours."]}}